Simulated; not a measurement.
{"formula": "CsRbAgCl3", "space_group": "P2_1/m", "property": "relaxed structure and formation energy", "method": {"name": "r²SCAN+rVV10", "program": "dft"}, "notes": ["The hull is built from a list of measured and predicted phases of these elements, in the same method. Most of those were relaxed by a learned potential and then loosely by DFT, which in a few left the potential's cell as it was.", "In our tests the cohesive energies of 22 transition metals missed by 0.4 eV per atom on average, and a compound carries its elements' errors in proportion.", "A label such as Cl1 counts that element's sites, in the structure's order.", "The formation energy is relative to bcc Cs, bcc Rb, fcc Ag and Cl₂ molecules.", "Our list of phases has no other structure of this formula, so none was compared.", "r²SCAN+rVV10 puts Cu's and Ag's filled d levels too high, so such a compound's gap is typically 1 to 2 eV too narrow, and can close."], "values": {"formation_energy_eV_per_atom": -1.719, "energy_above_hull_meV_per_atom": 55, "cohesive_energy_eV_per_atom": 3.17, "band_gap_eV": 3.23, "gap_is_direct": true, "least_direct_gap_eV": 3.23, "density_g_per_cm3": 3.38, "volume_Å3_per_atom": 35.45, "magnetic_order": "none", "dimensions_of_bonding": 3, "is_polar": false, "nearest_neighbours_Å": {"Ag–Cl": 2.52, "Rb–Cl": 3.18, "Cs–Cl": 3.36}, "neighbours": {"Cs": "7 Cl at 3.36 to 3.63 Å", "Rb": "6 Cl at 3.18 to 3.35 Å [RbCl₆ octahedron, angles 79 to 104°]", "Ag": "4 Cl (1 at 2.52, 2 at 2.63 and 1 at 2.67 Å) and 2 Ag at 3.13 Å [AgCl₄ tetrahedron, angles 105 to 115°]", "Cl1": "1 Ag at 2.52 Å, 2 Rb at 3.31 Å and 3 Cs (1 at 3.50 and 2 at 3.53 Å)", "Cl2": "3 Rb (2 at 3.18 and 1 at 3.20 Å) and 2 Cs at 3.36 Å", "Cl3": "3 Ag (2 at 2.63 and 1 at 2.67 Å), 1 Rb at 3.35 Å and 2 Cs at 3.63 Å"}, "shortest_distances_of_other_pairs_Å": {"Rb–Ag": 3.92, "Cs–Ag": 3.99}, "lowest_mixture_of_other_formulas": [{"formula": "Rb2AgCl3", "space_group": "Pnma", "share_of_atoms": 0.5, "formation_energy_eV_per_atom": -1.755, "structure_is_from": "the Materials Project"}, {"formula": "CsAgCl2", "space_group": "Cmcm", "share_of_atoms": 0.333, "formation_energy_eV_per_atom": -1.518, "structure_is_from": "the Materials Project"}, {"formula": "CsCl", "space_group": "Pm-3m", "share_of_atoms": 0.167, "formation_energy_eV_per_atom": -2.341, "structure_is_from": "the Materials Project"}], "energy_above_that_mixture_meV_per_atom": 55}, "structure": {"cell": {"a": 9.909, "b": 4.435, "c": 9.843, "beta": 100.44}, "sites": [["Cs", "2e", 0.1739, 0.25, 0.2104], ["Rb", "2e", 0.6469, 0.25, 0.1674], ["Ag", "2e", 0.0848, 0.25, 0.5901], ["Cl", "2e", 0.108, 0.25, 0.8491], ["Cl", "2e", 0.5842, 0.25, 0.8368], ["Cl", "2e", 0.8142, 0.25, 0.4957]], "relaxed_in": "r²SCAN+rVV10", "before_relaxation": {"source": "a calculated one from the Alexandria database", "space_group": "P2_1/m", "cell": {"a": 9.982, "b": 4.605, "c": 10.279, "beta": 99.24}, "sites": [["Cs", "2e", 0.1728, 0.25, 0.2075], ["Rb", "2e", 0.6433, 0.25, 0.1627], ["Ag", "2e", 0.0979, 0.25, 0.6025], ["Cl", "2e", 0.11, 0.25, 0.8504], ["Cl", "2e", 0.5874, 0.25, 0.8407], ["Cl", "2e", 0.8273, 0.25, 0.4891]]}}, "notes_on_the_results": {"notes": ["DFT reaches this structure both by itself and after a learned potential has taken the relaxation's first steps. No distortion of lower symmetry was looked for, except any that an order of spins or orbitals brings, so the crystal may be unstable against one.", "Through its 4 Cl, Ag shares edges with 2 Ag, and corners with 2 Ag (Ag–Cl–Ag 115°). That count leaves out Cs and Rb.", "No moments survive from a start with parallel spins.", "The band gap is direct, at Γ."], "on_the_method": {"known_error": "On compounds with a large volume per atom in our tests, it missed measured formation enthalpies by 0.06 eV per atom and volumes by 1.7% on average. Its competing phases and elements may have used any of our builds. Put on one zero, their energies agreed within 0.13 meV per atom in nine of ten, but about one magnetic run in fifty ended in another state."}}, "run_times": {"relaxation_and_ground_state": ["The learned potential PET-MAD, first guess at the structure, which DFT may not use (12 atoms): 10 s on 4 vCPUs (AMD EPYC).", "r²SCAN+rVV10 single point, 2 runs (12 atoms, 24 k-points, spin-polarised): 17 to 18 s each on 4 vCPUs (Intel Xeon).", "r²SCAN+rVV10 relaxation, 2 runs (12 atoms): 7 s (24 k-points, 8 steps) and 10 s (90 k-points, 2 steps) on 16 vCPUs.", "r²SCAN+rVV10 relaxation (12 atoms, 12 k-points, 7 steps): 18 s on 4 vCPUs (Intel Xeon).", "r²SCAN+rVV10 single point with band energies (12 atoms, 30 k-points, bands at 71 k-points): 8 s on 16 vCPUs (Intel Xeon).", "r²SCAN+rVV10 single point with band energies (12 atoms, 30 k-points, bands at 10 k-points): 15 s on 4 vCPUs (Intel Xeon).", "Together these used 12 vCPU-minutes."]}}